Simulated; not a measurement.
{"step": "IrCp(CO)2* → Ir(cyclo[CCHCHCHCH])(CO)2* + H*", "covered_by": "O*, 14 in the cell, or 7.7 a nm²", "abbreviations": {"Cp": "cyclopentadienyl, C5H5"}, "face": "Ir(211)", "about": "Part of a network of reactions for the thermal atomic layer deposition of Ir on itself. The slab was cut from the crystal at rev-vdW-DF2's lattice (a = 3.859 Å), and is 8.5 Å thick, with its lowest 50% of atoms held. It has (111) terraces three atoms wide, between (100) steps. In rev-vdW-DF2's tests of this slab with Cl, CO and an adatom, a finer k-mesh than the energies' moved an energy of adsorption by up to 0.008 eV (0.4%), a wider cell (where the site was the same) by 0.009 eV (0.5%), and more held layers by 0.02 eV (1.2%), where the percentages are of those energies' mean size.", "method": "Plane-wave PAW DFT in our DFT code. rev-vdW-DF2 made the structures and vibrations, from starts that learned potentials proposed, and r²SCAN+rVV10, optB88-vdW and RPBE are single points on those structures. optB88-vdW is close kin to rev-vdW-DF2, so their agreement shows little. RPBE has no dispersion, so it binds large fragments too weakly, to the slab and to each other. A star marks what is adsorbed. Energies are electronic, with no zero-point energy unless they say so. PET-MAD ran with D3 dispersion. The slab is Ir120, with its lowest 60 atoms held, in a cell of 1.82 nm² by 25 Å, with a dipole correction. Its k-mesh is 2×2 shifted for structures and 2×2 shifted for energies, which are extrapolated from a Gaussian smearing of 0.2 eV. Each energy had a search for lower electronic states. rev-vdW-DF2's also tested for a magnet, and the other methods have spin only where it found one. In a bond or a structure the slab's atoms are marked (s) and the layer's (l), and z is from the slab's highest atom under the layer alone. Atoms count as bonded within 1.22 times the sum of their covalent radii plus 0.1 Å, and hollows of different stacking aren't told apart. Wavenumbers are with the slab held still, so by the reduced mass the stretch of a bond to one of its atoms is too low, by up to about half where that atom is much the lighter. The layer is held still too, so the stretch of a heavy atom's bond to one of its light atoms can be several times too low. The layer's copies are spectators, and whatever the equation names is added to them. Every structure has that same count, which stay whole on the slab but are arranged anew, and its energy is taken against the layer alone, as its own search arranged it, which needn't be the lowest way. What is added can squeeze the spectators into the rest of a small cell, which can cost more than on a wide face at this coverage. Only a metal atom that is added, bare or in a complex, may bond to spectators, and not if one of its ligands is their like. Any other bond to one counts as another species, and so as another step. Whether such a layer would form, or last at a process's temperature, isn't tested here. Each reactant and product is at its lowest found, in a cell of its own with the whole layer. But IrCp(CO)2* was sought by landing the free molecule, so a lower form may lie behind a barrier. A path may pass through such a form, and the values still count from the given one.", "the_layer_alone_in_rev-vdW-DF2": {"copies_by_their_bonds": {"O to 2 Ir": 10, "O to 3 Ir": 4}}, "search": "The learned potential PET-MAD began 18 scans and 40 guesses with the bonds half made, tried tops in 64 further arrangements of the spectators, and refined the lowest. DFT tried 3 of its lowest paths, and a lower one may exist. Moves between sites, of the spectators too, are taken to be faster than the step.", "known_errors": ["Against 15 barriers of small molecules on Ru, Rh, Ir and NiAl, derived from measurements (three are those of functionals that match molecular beams, one of them RPBE), the mean absolute error was 0.41 eV (46% of the mean size) in rev-vdW-DF2, 0.50 (55%) in r²SCAN+rVV10, 0.35 (39%) in optB88-vdW and 0.16 (18%) in RPBE. On average rev-vdW-DF2 put the 7 from the gas 0.56 eV (77%) too low, the 5 splittings on the surface 0.29 eV (31%) too low and the 3 recombinations 0.28 eV (22%) too high. In rev-vdW-DF2, 29 differences between them of over 0.2 eV (0.87 on average) were 58% off, and 86% had the right sign. So rev-vdW-DF2 missed our pass mark (0.2 eV and 25%, with differences under 50% off and 85% right in sign). RPBE met it. Trends between faces are barely tested. No measured case had a halogen, a precursor or a large ligand, or was on Mo or a silicide.", "In all 26 whole reactions that were checked against tabulated enthalpies (of metal halides, carbonyls and RuO₄), all four methods put the way from the gaseous precursor to the film too far uphill, by a mean 1.6 to 1.9 eV a molecule (47% to 57% of the mean size). Their spread doesn't show this error, and how it's shared among the steps is unknown.", "That check is of clean faces. Among spectators only two values were checked, water's binding among O on Ru and CO's barrier to burning among O on Rh (with 0.44 of a layer, against the measured 0.5), and the mean absolute error was 0.18 eV (20% of the mean size) in rev-vdW-DF2, 0.33 (37%) in r²SCAN+rVV10, 0.18 (21%) in optB88-vdW and 0.27 (30%) in RPBE. These are too few for a pass.", "A lower arrangement may exist. A fragment that is no step's reactant has seldom had such a start.", "Of 161 random states and tops on covered faces, a search twice as long from another seed found one lower by over 0.1 eV for 29 (18%), by 1.12 eV at most, and only a higher one for 25. It found one for 1 of the 2 that had none.", "In 14 random cases with no spin in the narrower cells, VASP's r²SCAN+rVV10 gave the saddles' heights over their two ends within 0.008 eV of this program's on average (1.0% of their mean size), and 0.04 eV at worst."], "outcome": "The top is a saddle that was converged on DFT's forces, with a negative curvature along its mode. DFT relaxations from its two sides gave the structures before and after it. Those could stop at 0.05 eV/Å, so either may be a shelf and no true minimum.", "top_above_the_reactants_eV": {"covered": {"rev-vdW-DF2": 0.65, "r²SCAN+rVV10": 0.56, "optB88-vdW": 0.74, "RPBE": 0.73, "range": "0.18 eV, 27% of their mean size (0.18 eV without RPBE)"}, "clean": {"rev-vdW-DF2": 0.72, "r²SCAN+rVV10": 0.69, "optB88-vdW": 0.69, "RPBE": 0.62}}, "top_above_the_free_molecule_eV": {"covered": {"rev-vdW-DF2": -1.48, "r²SCAN+rVV10": -2.29, "optB88-vdW": -1.31, "RPBE": 1.51, "range": "3.80 eV, 231% of their mean size (0.98 eV without RPBE)", "signs": "differ, but only by RPBE's"}, "clean": {"rev-vdW-DF2": -4.17, "r²SCAN+rVV10": -4.82, "optB88-vdW": -4.03, "RPBE": -2.01}}, "rise_of_the_top_from_the_clean_face_eV": {"rev-vdW-DF2": 2.7, "r²SCAN+rVV10": 2.53, "optB88-vdW": 2.72, "RPBE": 3.52, "range": "0.99 eV, 35% of their mean size (0.19 eV without RPBE)", "signs": "agree"}, "entrance": "PET-MAD pressed the molecule through the layer onto the slab and lifted it off in several ways, and DFT relaxed only the highest point of the lowest one or two, with the height of its centre held and springs that keep its bonds from stretching far, which can raise it. A point whose layer then moved by over 0.8 Å is passed over, so the easiest way in may be lower. It lay 2.9 Å from the slab, and at -0.88 eV against the free molecule in rev-vdW-DF2. So no clear barrier over the gas was seen, but the potential may hide one further in. The layer moved by up to 0.5 Å in that relaxation, so a point further in may lie higher.", "rates": {"about": "By transition-state theory, at kT/h over the highest in free energy of the top and the two sides, with no tunnelling, diffusion or count of equivalent paths. Where two fragments meet, a constant is per site, and is to be multiplied by both coverages. The adsorbate's atoms vibrate harmonically on a rigid slab, with imaginary modes and those under 50 cm⁻¹ raised to that, which understates the entropy of what is loosely bound. They leave out the layer's own vibrations and the entropy of its arrangements. The products apart have no energy here, so no rise to them is counted.", "°C": [200, 300, 400], "forward": {"rev-vdW-DF2_zero_point_change_to_the_top_eV": -0.15, "rev-vdW-DF2_prefactor_over_the_top_at_300_°C_per_s": "8.2e+12", "log10_rate_constant_per_s": {"rev-vdW-DF2": [7.5, 8.5, 9.3], "r²SCAN+rVV10": [8.4, 9.3, 9.9], "optB88-vdW": [6.6, 7.7, 8.6], "RPBE": [6.7, 7.8, 8.6], "range": [1.8, 1.6, 1.3], "range_without_RPBE": [1.8, 1.6, 1.3]}}, "from_the_gas": {"about": "Of an ideal gas that is trapped at every collision, and then either leaves or takes this step, on 15 sites a nm². It assumes a free way to where the path begins, which may be a ready hole in the layer, so the real chance may be orders of magnitude lower.", "collisions_per_site_and_s_at_10_Pa": [4600.0, 4100.0, 3800.0], "log10_chance_per_collision_if_the_way_in_is_free": {"rev-vdW-DF2": [0.0, 0.0, 0.0], "r²SCAN+rVV10": [0.0, 0.0, 0.0], "optB88-vdW": [0.0, 0.0, 0.0], "RPBE": [-20.7, -18.0, -16.0], "range": [20.7, 18.0, 16.0], "range_without_RPBE": [0.0, 0.0, 0.0]}}}, "in_rev-vdW-DF2": {"apart": {"IrCp(CO)2*": "Ir to 5 Ir; C to 1 Ir (×3)"}, "along_the_path": {"before": {"eV_against_the_top_on_the_structures_mesh": -0.61, "parting_C4–H5_Å": 1.09, "bonded": "Ir to 5 Ir; C to 1 Ir (×4)"}, "top": {"eV_against_the_top_on_the_structures_mesh": 0.0, "parting_C4–H5_Å": 1.6, "bonded": "Ir to 5 Ir; C to 1 Ir (×2); C to 2 Ir; H to 1 Ir"}, "after": {"eV_against_the_top_on_the_structures_mesh": -0.93, "parting_C4–H5_Å": 2.74, "bonded": "Ir to 5 Ir; C to 1 Ir; C to 2 Ir (×2); H to 2 Ir"}}, "at_the_top": {"bonds_to_the_slab_Å": {"Ir1–Ir(s)": [2.75, 2.77, 2.78, 2.79, 2.82], "C2–Ir(s)": [2.13], "C4–Ir(s)": [2.04, 2.47], "H5–Ir(s)": [1.66], "C14–Ir(s)": [2.0]}, "own_bonds_Å": {"C2–C4": 1.47, "C4–C6": 1.42, "C6–C8": 1.39, "Ir1–C10": 2.23, "C2–C10": 1.5, "C8–C10": 1.45, "Ir1–C12": 1.88, "C12–O13": 1.15, "Ir1–C14": 2.06, "C14–O15": 1.18}, "bader_charge_e": 0.04, "bader_charges_e": {"Ir1": 0.37, "C2": -0.11, "C4": -0.16, "C6": -0.0, "C8": -0.02, "C10": -0.09, "C12": 0.96, "O13": -1.07, "C14": 0.85, "O15": -1.06}, "work_function_eV": {"the_layer_alone": 6.82, "with_it": 6.06}, "wavenumbers_cm-1": "761i 50 60 76 87 97 112 116 144 211 230 248 337 367 394 406 431 433 462 487 527 579 621 764 791 806 833 896 936 957 977 1046 1095 1163 1228 1286 1361 1405 1811 1931 1998 3037 3064 3111 3146", "to_the_nearest_spectators_Å": ["H7–O(l) 2.31", "O13–O(l) 3.06", "H5–O(l) 3.13"], "structure_Å": "Ir1 0.00 0.00 0.87; C2 -1.64 -2.19 1.98; H3 -2.65 -2.26 2.40; C4 -0.87 -3.36 1.55; H5 -1.71 -4.73 1.55; C6 0.46 -3.27 2.04; H7 1.25 -4.00 1.86; C8 0.61 -2.03 2.65; H9 1.54 -1.67 3.10; C10 -0.62 -1.28 2.60; H11 -0.90 -0.61 3.42; C12 1.31 0.83 1.93; O13 1.99 1.32 2.72; C14 -1.41 1.31 1.61; O15 -1.49 1.96 2.59; Ir(s) -0.29 1.29 -1.56; Ir(s) 0.29 -1.36 -1.58; Ir(s) 2.15 0.42 -0.86; Ir(s) -2.48 0.89 -0.03; Ir(s) -1.83 -1.80 -0.11; Ir(s) -1.39 -4.50 -0.06; O(l) 3.15 -3.48 0.67; O(l) 4.70 0.98 1.34; O(l) -2.84 -7.53 0.72"}}, "notes": ["Past the top further bonds part, to give Ir(cyclo[CCHCHCHCH])(CO)* + CO* + H*, so the path doesn't end at the equation's products.", "In RPBE the reactant lies above the free molecule at this structure, so barriers and rates from that state mean little there."], "doubts": ["Some of these results are doubtful; see the notes after them."], "notes_on_the_results": {"doubts": ["In rev-vdW-DF2 1 of 5 starts of IrCp(CO)2* didn't stay as they were. The lowest of those bonded to a spectator, or changed or pushed off one, 0.50 eV above the given state.", "IrCp(CO)2* on the clean face has a ring that lies on the slab, and holds its Ir by only one carbon, so it's well on the way to splitting.", "IrCp(CO)2* on the clean face has a pose 0.35 eV lower in rev-vdW-DF2 that counts as broken, though its Ir–C distance is only 2.79 Å, so its energy depends on where a bond is taken to end.", "In rev-vdW-DF2 3 of 5 starts of IrCp(CO)2* on the clean face didn't stay as they were. The lowest of those became Ir(CO)2* + (Cp)*, 0.52 eV below the given state, which may be short-lived.", "On PET-MAD 21 of 112 starts of IrCp(CO)2* on the clean face broke up, so it may split as it lands. Its state is only the lowest that stayed whole."]}, "run_times": ["a search for a fragment's layers with the learned potential PET-MAD (158 atoms): 4,424 s on 16 vCPUs (AMD EPYC).", "anneals by molecular dynamics, and relaxations with a learned potential, and not DFT (134 atoms): 85 s on one shared H100.", "relaxations with a learned potential, and not DFT (134 atoms): 1 s on one shared H100.", "rev-vdW-DF2 relaxation of a slab in our DFT code, 4 runs (134 atoms): 183 to 268 s each on 16 vCPUs (AMD EPYC, Intel Xeon).", "rev-vdW-DF2 single point on a slab in our DFT code, with a search for lower electronic states, 3 runs (134 to 149 atoms): 117 to 1,101 s each on 16 vCPUs (AMD EPYC, Intel Xeon).", "a search for a fragment's poses with the learned potential PET-MAD (135 atoms): 1,987 s on 16 vCPUs (AMD EPYC).", "a search for a step's saddles with the learned potential PET-MAD, 2 runs (135 to 149 atoms): 1,490 to 4,796 s each on 16 vCPUs (Intel Xeon).", "a search for a fragment's poses among spectators with the learned potential PET-MAD (149 atoms): 1,785 s on 16 vCPUs (AMD EPYC).", "rev-vdW-DF2 search for a saddle and its ends in our DFT code, with the learned potential PET-MAD choosing the steps (149 atoms): 4,097 s on 16 vCPUs (AMD EPYC).", "r²SCAN+rVV10 single point on a slab in our DFT code, with a search for lower electronic states, 2 runs (134 to 149 atoms): 440 to 521 s each on 16 vCPUs (Intel Xeon).", "optB88-vdW single point on a slab in our DFT code, with a search for lower electronic states, 2 runs (134 to 149 atoms): 153 to 158 s each on 16 vCPUs (AMD EPYC, Intel Xeon).", "RPBE single point on a slab in our DFT code, with a search for lower electronic states, 2 runs (134 to 149 atoms): 70 to 170 s each on 16 vCPUs (AMD EPYC, Intel Xeon).", "rev-vdW-DF2 force constants of an adsorbate by finite differences in our DFT code, 3 runs (149 atoms): 1,531 to 2,858 s each on 16 vCPUs (AMD EPYC, Intel Xeon)."]}